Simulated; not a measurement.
{"material": "amorphous SiO₂/largely crystalline HfO₂ with an oxide layer of 50% Dy and 50% Ti", "family": "dipole layers between amorphous silica and largely crystalline hafnia", "design": {"dopant": "Dy", "codopant": "Ti", "share": 50}, "added_cations_1e14_per_cm2": {"Dy": 3.63, "Ti": 3.63}, "method": "Learned potentials made this structure. NEP89 quenched the two films, and PET-MAD relaxed them, and then, with every mass set to 25 u, melted the middle of the stack at 5000 K, held it at 3200 K for 4.5 ps, cooled it to 1400 K in 9 ps and then to 100 K, and relaxed it. r²SCAN in our DFT code at 500 eV (PAW, Γ point, dipole correction) then relaxed it for up to 12 steps, towards 0.12 eV/Å. Atoms tagged 0 stayed where the potentials put them, and those tagged 2 moved as one body. The undoped stacks' and crystalline oxides' values were calculated beforehand in our DFT code, with the same PAW files. A threshold shift is the vacuum step of a blank, which is the same stack with a layer of HfO₂, less this stack's. The learned potential is poor for open 4f shells, so it melted Y in place of Dy, and only the DFT relaxation tells the two apart. There Dy is trivalent, with its 4f electrons held in the core, so their levels are left out of the gap.", "check_against_measurements": "This method missed its check: for six elements, differences between mean shifts were 0.32 V off, where 0.25 was allowed and predicting no change gives 0.44. That supports a large change's direction, and not its size. The other quantities are unchecked. Measured with Dy alone, in other stacks: about −0.25 V from a 1 nm cap, of which an unknown share reached the interface (Van Elshocht et al., Journal of Vacuum Science and Technology B 27, 209, 2009). Measured with Ti alone, in other stacks: about +0.25 V for 1 nm of its oxide (Maeng et al., Applied Physics Letters 96, 082905, 2010).", "limits": "There is no silicon channel, gate metal or fixed charge, and the layer was put at the interface by hand. The potentials have no explicit long-range electrostatics. PET-MAD's energies favour large dipoles more than r²SCAN's do, so it probably exaggerates differences between layers. The slab's free faces can set its gap. The melt's height is fixed by an assumed volume for each oxide, which the added thickness mostly repeats.", "note": "This is one small glass. Its step scatters from glass to glass by 0.6 to 1.2 V, depending on the layer, so only the mean of many is a prediction. A state's shares are as our DFT code divides it among the atoms, and another division would give other shares.", "caution": "Some of these results are doubtful; see the notes after them.", "zero_of_the_shifts": "The blank only adds HfO₂ to HfO₂, which should shift nothing, yet its vacuum step lies 0.26 ± 0.05 V from that of the stack with no layer, for an unknown cause. So the zero of these shifts is unsure by about that much, and those from the blank were mostly more negative than the measured ones. This layer's mean shift is negative from the blank and positive from the stack with no layer, so the calculation doesn't show which way it moves a threshold.", "threshold_shift_of_all_cells_V": {"mean": -0.219, "standard_error": 0.068, "cells": 127, "mean_from_the_stack_with_no_layer": 0.053}, "r2SCAN": {"vacuum_step_hafnia_less_silica_eV": 0.681, "slab_gap_eV": 2.62, "highest_filled_state_shares": {"Si": 0.0, "O": 0.95, "Hf": 0.04, "Ti": 0.0, "Dy": 0.01}, "lowest_empty_state_shares": {"Si": 0.45, "O": 0.54, "Hf": 0.0, "Ti": 0.01, "Dy": 0.0}, "threshold_shift_V": -2.764, "largest_force_left_eV_per_angstrom": 0.087, "dopants": {"Dy": {"effective_coordination_number": 6.3, "oxygen_bond_angstrom": 2.303, "share_of_its_oxygens_on_Si": 0.35, "share_of_its_oxygens_on_Hf": 0.52}, "Ti": {"effective_coordination_number": 3.85, "oxygen_bond_angstrom": 1.839, "share_of_its_oxygens_on_Si": 0.44, "share_of_its_oxygens_on_Hf": 0.31}}, "Si_O_Si_bridges": 42, "oxygens_on_one_Si": 11, "O_O_bonds": 0}, "structure_from_the_learned_potentials": {"cell_angstrom": [10.5, 10.5, 29.0], "elements": "Si Si Si O O Si O Si O O O O O Si O Si O Si O O O Si O O Si O O O O O Si Si Si O Si Si O Si O O O O Si O Si O O O O O Si Si O O O Si Si O O O Si O O Si O O O O O O O O Hf O O O Hf O O O O O O O O O O O Hf Hf O O O O Hf O Hf Hf Hf Hf Hf O O O O Hf O Hf O Hf Hf O O O O Hf O O Hf O Hf Hf Hf O O Hf Hf O Hf Hf O O O O Hf O O O O O O O O O Ti Dy O Ti O Dy Ti O O O O O O O O Dy O O O Dy Ti O", "tags": "1000001001111010101000100000111111001100000110100011111111101111011010001222122122122221111112211121212112121222112111222112211122122121112212211111111111111111111111", "positions_angstrom": [[4.806, 7.598, 11.43], [4.351, 6.326, 8.827], [2.448, 8.462, 7.978], [2.838, 4.144, 6.138], [7.627, 9.33, 5.28], [5.653, 1.527, 7.727], [5.284, 0.613, 8.992], [7.677, 0.293, 5.974], [6.146, 0.677, 6.408], [7.215, 5.201, 14.575], [8.934, 6.119, 12.17], [6.381, 7.258, 11.689], [4.988, 6.632, 18.054], [7.079, 5.138, 6.08], [9.707, 10.301, 11.921], [1.261, 4.443, 6.388], [4.076, 6.479, 10.44], [0.442, 7.311, 6.329], [4.679, 9.02, 10.616], [1.574, 8.473, 6.594], [0.241, 3.421, 5.586], [9.214, 2.897, 5.903], [6.9, 4.653, 11.919], [8.537, 1.519, 5.244], [8.112, 7.9, 5.91], [5.745, 7.101, 8.668], [7.882, 7.853, 7.531], [10.353, 6.924, 7.779], [0.584, 4.631, 12.641], [1.644, 2.664, 9.849], [0.083, 7.578, 9.308], [9.818, 10.278, 10.313], [7.471, 6.084, 11.471], [0.356, 6.472, 10.467], [7.291, 6.694, 8.52], [4.309, 4.074, 6.816], [8.192, 10.048, 14.504], [0.014, 0.705, 13.039], [3.362, 9.729, 8.326], [4.557, 2.524, 7.129], [8.149, 4.062, 5.519], [8.451, 0.153, 7.392], [8.473, 1.536, 8.261], [9.538, 8.777, 9.734], [4.152, 10.21, 9.672], [7.405, 5.312, 7.672], [1.503, 8.312, 9.255], [3.285, 7.091, 7.892], [7.002, 2.208, 8.33], [9.685, 7.836, 5.476], [4.245, 7.96, 14.513], [6.486, 4.176, 13.471], [7.962, 6.327, 9.912], [0.355, 8.642, 16.459], [9.958, 4.18, 10.33], [10.236, 5.413, 11.544], [1.777, 1.228, 10.691], [8.945, 1.037, 9.719], [0.816, 0.232, 9.876], [4.376, 4.826, 8.251], [4.683, 0.681, 14.972], [1.491, 2.567, 14.814], [1.255, 1.39, 12.191], [0.591, 3.718, 9.357], [0.984, 4.418, 8.007], [3.277, 0.726, 10.577], [4.685, 9.554, 14.732], [9.368, 2.627, 7.501], [0.469, 10.29, 14.285], [7.318, 6.586, 5.346], [1.026, 5.926, 5.75], [5.529, 4.662, 5.891], [1.238, 10.033, 19.701], [3.733, 6.467, 21.934], [6.22, 1.221, 23.693], [3.733, 9.966, 21.935], [6.29, 2.996, 19.596], [6.262, 6.467, 21.736], [1.015, 6.463, 21.757], [5.107, 4.786, 20.028], [6.219, 4.718, 23.69], [3.421, 1.213, 23.754], [5.162, 9.81, 18.014], [8.66, 8.215, 23.756], [0.975, 4.714, 23.713], [6.22, 8.224, 23.686], [8.989, 2.96, 21.942], [10.393, 10.318, 18.139], [6.541, 9.924, 19.579], [3.73, 8.256, 18.568], [10.197, 6.423, 18.068], [10.351, 4.795, 20.117], [8.42, 8.014, 16.238], [6.262, 9.974, 21.732], [2.272, 6.464, 23.336], [10.421, 7.35, 14.231], [1.14, 6.465, 19.617], [8.97, 4.679, 18.487], [10.107, 1.212, 22.236], [8.947, 1.388, 18.37], [7.513, 9.965, 23.321], [2.401, 8.248, 20.051], [1.016, 9.965, 21.756], [2.458, 1.168, 20.027], [2.306, 4.631, 19.437], [2.271, 2.963, 23.336], [2.421, 6.764, 18.016], [10.104, 4.712, 22.239], [5.148, 8.222, 20.1], [7.513, 6.465, 23.323], [2.272, 9.964, 23.337], [8.989, 9.963, 21.94], [10.38, 8.274, 19.948], [10.337, 1.254, 20.12], [6.264, 2.963, 21.734], [1.217, 2.884, 19.578], [10.177, 3.062, 18.254], [5.121, 1.11, 20.014], [7.512, 2.961, 23.322], [3.42, 8.214, 23.753], [4.851, 4.717, 22.217], [3.757, 4.909, 17.962], [6.433, 6.409, 19.567], [1.017, 2.958, 21.754], [3.735, 2.966, 21.938], [9.33, 8.461, 18.042], [3.761, 1.14, 18.378], [4.64, 2.974, 18.305], [4.85, 8.218, 22.215], [4.852, 1.216, 22.216], [7.655, 8.071, 19.378], [0.976, 8.216, 23.714], [8.659, 4.711, 23.754], [7.44, 5.838, 17.645], [10.105, 8.214, 22.238], [7.647, 3.045, 18.089], [7.57, 1.207, 19.848], [7.859, 10.071, 17.906], [0.976, 1.216, 23.713], [8.662, 1.211, 23.755], [9.112, 1.504, 16.229], [8.99, 6.464, 21.944], [3.419, 4.716, 23.751], [6.215, 0.904, 15.588], [0.141, 3.547, 14.204], [6.678, 9.277, 16.094], [4.292, 1.611, 13.784], [6.402, 5.787, 16.066], [2.536, 9.886, 18.034], [1.269, 0.67, 16.293], [7.986, 1.366, 14.82], [7.135, 2.739, 13.845], [4.909, 4.388, 13.562], [9.596, 1.946, 13.578], [2.011, 2.116, 17.832], [2.922, 7.564, 15.249], [5.192, 4.554, 16.349], [10.266, 4.649, 15.452], [4.156, 7.708, 12.894], [3.644, 3.398, 14.93], [3.643, 1.059, 16.192], [7.646, 4.77, 19.979], [5.592, 7.368, 15.301], [1.173, 6.465, 15.992], [9.774, 8.727, 14.959], [2.604, 4.74, 16.386]]}, "structure_after_r2SCAN": {"cell_angstrom": [10.5, 10.5, 29.0], "elements": "Si Si Si O O Si O Si O O O O O Si O Si O Si O O O Si O O Si O O O O O Si Si Si O Si Si O Si O O O O Si O Si O O O O O Si Si O O O Si Si O O O Si O O Si O O O O O O O O Hf O O O Hf O O O O O O O O O O O Hf Hf O O O O Hf O Hf Hf Hf Hf Hf O O O O Hf O Hf O Hf Hf O O O O Hf O O Hf O Hf Hf Hf O O Hf Hf O Hf Hf O O O O Hf O O O O O O O O O Ti Dy O Ti O Dy Ti O O O O O O O O Dy O O O Dy Ti O", "tags": "1000001001111010101000100000111111001100000110100011111111101111011010001222122122122221111112211121212112121222112111222112211122122121112212211111111111111111111111", "positions_angstrom": [[4.73, 7.63, 11.387], [4.351, 6.326, 8.827], [2.448, 8.462, 7.978], [2.838, 4.144, 6.138], [7.627, 9.33, 5.28], [5.653, 1.527, 7.727], [5.261, 0.639, 8.992], [7.677, 0.293, 5.974], [6.146, 0.677, 6.408], [6.741, 5.357, 14.165], [8.739, 5.915, 12.172], [6.297, 7.313, 11.721], [4.554, 6.863, 17.714], [7.079, 5.138, 6.08], [9.582, 10.305, 11.824], [1.261, 4.443, 6.388], [4.041, 6.488, 10.412], [0.442, 7.311, 6.329], [4.703, 9.037, 10.551], [1.574, 8.473, 6.594], [0.241, 3.421, 5.586], [9.214, 2.897, 5.903], [6.556, 4.705, 11.57], [8.537, 1.519, 5.244], [8.112, 7.9, 5.91], [5.745, 7.101, 8.668], [7.882, 7.853, 7.531], [10.353, 6.924, 7.779], [0.47, 4.712, 12.692], [1.61, 2.612, 9.759], [0.064, 7.578, 9.308], [9.802, 10.268, 10.244], [7.325, 6.095, 11.418], [0.233, 6.527, 10.524], [7.291, 6.694, 8.52], [4.309, 4.074, 6.816], [7.816, 10.219, 14.2], [-0.237, 0.87, 12.88], [3.362, 9.729, 8.326], [4.557, 2.524, 7.129], [8.149, 4.062, 5.519], [8.451, 0.153, 7.392], [8.473, 1.536, 8.261], [9.514, 8.794, 9.634], [4.131, 10.236, 9.671], [7.405, 5.312, 7.672], [1.51, 8.263, 9.258], [3.285, 7.091, 7.892], [7.002, 2.208, 8.33], [9.685, 7.836, 5.476], [3.864, 8.162, 14.315], [6.037, 4.274, 13.11], [7.953, 6.432, 9.925], [-0.035, 8.828, 16.192], [9.957, 4.183, 10.318], [10.123, 5.413, 11.543], [1.729, 1.215, 10.659], [8.979, 1.076, 9.694], [0.818, 0.173, 9.836], [4.376, 4.826, 8.251], [4.282, 0.896, 14.663], [1.02, 2.697, 14.681], [1.082, 1.466, 12.091], [0.568, 3.696, 9.338], [0.984, 4.418, 8.007], [3.232, 0.713, 10.587], [4.269, 9.761, 14.469], [9.368, 2.627, 7.501], [0.141, 10.482, 14.153], [7.318, 6.586, 5.346], [1.026, 5.926, 5.75], [5.529, 4.662, 5.891], [0.83, 10.296, 19.375], [3.295, 6.736, 21.582], [5.782, 1.49, 23.341], [3.295, 10.235, 21.583], [5.893, 3.269, 19.251], [5.825, 6.736, 21.384], [0.578, 6.732, 21.405], [4.677, 5.05, 19.671], [5.782, 4.987, 23.338], [2.983, 1.482, 23.402], [4.77, 10.047, 17.663], [8.222, 8.484, 23.404], [0.537, 4.982, 23.361], [5.782, 8.492, 23.334], [8.552, 3.229, 21.59], [9.998, 10.593, 17.79], [6.119, 10.179, 19.245], [3.31, 8.497, 18.218], [9.78, 6.674, 17.734], [9.923, 5.05, 19.756], [8.033, 8.239, 15.936], [5.824, 10.243, 21.38], [1.834, 6.733, 22.984], [10.035, 7.547, 13.944], [0.719, 6.706, 19.284], [8.574, 4.926, 18.102], [9.67, 1.481, 21.884], [8.526, 1.649, 18.04], [7.075, 10.234, 22.969], [1.973, 8.504, 19.692], [0.579, 10.234, 21.404], [2.044, 1.423, 19.708], [1.884, 4.883, 19.098], [1.834, 3.231, 22.984], [1.998, 6.991, 17.684], [9.667, 4.98, 21.887], [4.716, 8.485, 19.745], [7.075, 6.734, 22.971], [1.834, 10.233, 22.985], [8.551, 10.232, 21.588], [9.951, 8.545, 19.599], [9.906, 1.511, 19.768], [5.827, 3.232, 21.382], [0.792, 3.139, 19.245], [9.769, 3.3, 17.906], [4.706, 1.364, 19.668], [7.075, 3.23, 22.97], [2.982, 8.483, 23.401], [4.413, 4.985, 21.865], [3.329, 5.15, 17.62], [6.004, 6.654, 19.22], [0.579, 3.227, 21.402], [3.298, 3.234, 21.586], [8.93, 8.719, 17.734], [3.37, 1.416, 18.073], [4.254, 3.238, 17.959], [4.412, 8.487, 21.863], [4.414, 1.485, 21.864], [7.216, 8.318, 19.007], [0.538, 8.484, 23.362], [8.221, 4.98, 23.402], [7.004, 6.051, 17.263], [9.668, 8.483, 21.886], [7.235, 3.291, 17.733], [7.147, 1.472, 19.504], [7.468, 10.329, 17.577], [0.538, 1.485, 23.361], [8.224, 1.48, 23.403], [8.69, 1.787, 15.855], [8.552, 6.733, 21.592], [2.981, 4.985, 23.399], [5.824, 1.103, 15.236], [-0.334, 3.682, 14.157], [6.28, 9.502, 15.825], [3.841, 1.773, 13.452], [5.99, 5.954, 15.707], [2.143, 10.157, 17.704], [0.91, 0.823, 16.089], [7.594, 1.533, 14.462], [6.728, 2.861, 13.465], [4.461, 4.47, 13.142], [9.257, 2.097, 13.234], [1.636, 2.395, 17.525], [2.524, 7.792, 15.023], [4.72, 4.77, 15.946], [9.758, 4.835, 15.368], [3.885, 7.796, 12.728], [3.169, 3.589, 14.594], [3.277, 1.328, 15.887], [7.23, 5.03, 19.6], [5.223, 7.591, 15.062], [0.735, 6.662, 15.722], [9.383, 8.924, 14.694], [2.16, 4.954, 16.043]]}, "notes_on_the_results": {"known_limit": "Where our DFT code holds a lanthanide's 4f shell in the core, it uses pslibrary's PAW files with an added f projector. That projector was set by agreement with VASP, so a repeat in VASP isn't wholly independent. "}, "run_times": ["melt and quench of 2 cells with the learned potential PET-MAD, 64 runs (166 atoms): 2,446 to 5,198 s each on 4 vCPUs (AMD EPYC, Intel Xeon).", "r²SCAN relaxation in our DFT code, 127 runs (166 atoms): 114 to 1,018 s each on 16 vCPUs (AMD EPYC, Intel Xeon).", "HSE06 single point in our DFT code, 4 runs (166 atoms): 541 to 1,932 s each on 16 vCPUs (AMD EPYC, Intel Xeon)."]}